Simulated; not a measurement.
{"formula": "NbTeSe", "space_group": "R3m", "property": "orbital make-up of the electronic states", "method": {"name": "r²SCAN+rVV10, with Löwdin's projections of the states", "program": "our DFT code", "known_error": "In our tests on 61 crystals, our DFT code and VASP agreed within 0.05 eV on a centre and 1 point on a share nine times in ten, but another choice of orbitals often changes a share by 10 to 60% of itself, and typically moves a centre by 0.1 eV, or by 0.3 for an early metal's d and 0.7 for a metal's p."}, "notes": ["Our DFT code projects the states on free atoms' orbitals, made orthogonal by Löwdin's method, and our own script averages over energy, so counts and shares are approximate.", "A shell's centre is the mean energy of the middle 80% of its filled states, over all its element's atoms, and its marks are the means around their 10% and 90% points. Its count includes its share of the bonds, so a formally empty shell has one too.", "Energies are from the Fermi level, and states are counted down to −17 eV. A shell may have gaps between its marks, so its centre is a mean and needn't be a level. Weight in a distant band can pull a mark far out, and the centre too.", "Densities of states are of both spins, and are converged to about 5%, except beside narrow peaks and in dips. Those at the Fermi level are averaged over about 0.1 eV, so beside a steep edge they take in its tail.", "The rest of the states lies in shells that aren't named, such as most elements' outer s, or in no orbital, as between the atoms. Most metals' empty p shells aren't projected on, so their neighbours' counts and shares take in part of that weight.", "These states are calculated without spin–orbit coupling, which would split Se 4p and Te 5p.", "The remaining notes are on the crystal's structure and ground state.", "r²SCAN+rVV10 can give a metal moments that are too large, or that the real one lacks, and can choose the wrong order."], "caution": "The crystal's structure or ground state is in some doubt; see the notes after the results.", "structure": {"cell": {"a": 3.586, "c": 20.068}, "sites": [["Nb", "3a", 0, 0, 0], ["Te", "3a", 0, 0, 0.4283], ["Se", "3a", 0, 0, 0.2548]], "relaxed_in": "r²SCAN+rVV10", "starting_structure": "a calculated one, made by putting other elements into a structure from the Materials Project or the Crystallography Open Database and relaxing it with the learned potential PET-OMat"}, "values": {"filled_shells": {"Nb 4d": {"electrons_per_atom": 4.2, "centre_eV": -2.66, "lower_mark_eV": null, "upper_mark_eV": -0.6}, "Te 5s": {"electrons_per_atom": 1.8, "centre_eV": -11.17, "lower_mark_eV": -12.1, "upper_mark_eV": -7.0}, "Te 5p": {"electrons_per_atom": 4.1, "centre_eV": -2.77, "lower_mark_eV": -5.0, "upper_mark_eV": -1.0}, "Se 4p": {"electrons_per_atom": 4.3, "centre_eV": -3.3, "lower_mark_eV": -5.0, "upper_mark_eV": -1.3}}, "states_at_the_fermi_level_per_eV_per_atom": 0.4, "mean_states_per_eV_per_atom_in_ranges_from_the_fermi_level": {"−1.5 to 0 eV": 0.66, "−0.3 to 0 eV": 0.21, "0 to 0.3 eV": 0.63, "0 to 1.5 eV": 0.27}, "shares_at_the_fermi_level_percent": {"Nb 4d": 70, "Se 4p": 17, "Te 5p": 6, "Te 5s": 1, "the rest": 6}, "states_at_the_fermi_level_per_eV_per_atom_of_its_element": {"Nb 4d": 0.84, "Te 5s": 0.009, "Te 5p": 0.073, "Se 4p": 0.2}}, "ground_state": {"method": "r²SCAN+rVV10", "program": "our DFT code", "energy_above_hull_meV_per_atom": 16, "magnetic_order": "ferromagnetic", "kind_of_order_is_decided_in_this_method": false}, "notes_on_the_results": {"notes": ["Part of Nb 4d lies far down, among the s bands, which pull its lower mark down to −7.3 eV, so that isn't given as a value.", "Within 1.5 eV of the Fermi level the density of states, per eV and atom and averaged over about 0.1 eV, is highest (1.05) at the lower end of that range. Within 1.5 eV of the Fermi level it is lowest (0.042) at +1.00 eV.", "The remaining notes are on the crystal's structure and ground state.", "The magnetic order is undecided, since the lowest states are too close to rank with confidence."]}, "run_times": {"this_property": ["Our DFT code, r²SCAN+rVV10 single point with density of states (3 atoms, 12×12×12 k-mesh, 21×21×21 k-mesh for the density of states, spin-polarised): 55 s on 16 vCPUs (AMD EPYC)."]}}